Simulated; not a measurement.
{"formula": "Ti4GeSi7", "space_group": "P-1", "property": "dilute substitutional solute", "of": {"solute": "Ga"}, "method": {"name": "r²SCAN supercell, relaxed in a fixed cell and corrected for its strain", "program": "dft", "known_error": "In pure non-magnetic metals, plain r²SCAN missed 22 measured heats of solution by 0.13 eV on average and up to 0.5, 32 changes of volume by 0.6 Å³ and up to 3.8, with transition metals' the worst, and 18 bindings with a vacancy by 0.07 eV and up to 0.2, and all three heats at saturation were 0.3 to 0.7 eV too high; no compound was checked."}, "notes": ["One atom of Ga took the place of one of Ge or Si or Ti in a supercell of 96 atoms that repeats every 11.2 Å, and the atoms were relaxed in the fixed cell. Each of 12 unlike sites was calculated.", "No site between the atoms was calculated. Each relaxation kept its starting symmetry, so a lower form with less would have been missed. Zero-point motion and the entropy of vibrations are left out.", "An element's sites are numbered in the order in which the structure lists them."], "structure": {"cell": {"a": 7.152, "b": 7.91, "c": 7.931, "alpha": 89.77, "beta": 63.2, "gamma": 63.12}, "sites": [["Ti", "2i", 0.0044, 0.2903, 0.4467], ["Ti", "2i", 0.2472, 0.7085, 0.0511], ["Ti", "2i", 0.2579, 0.29, 0.9482], ["Ti", "2i", 0.4922, 0.7085, 0.553], ["Ge", "2i", 0.0746, 0.3806, 0.7202], ["Si", "2i", 0.062, 0.9993, 0.6249], ["Si", "2i", 0.175, 0.6223, 0.7817], ["Si", "2i", 0.1875, -0.0003, 0.8752], ["Si", "2i", 0.3129, 0.9994, 0.1247], ["Si", "2i", 0.3279, 0.3776, 0.2205], ["Si", "2i", 0.4295, 0.6127, 0.2782], ["Si", "2i", 0.4366, 0.0002, 0.3748]], "relaxed_in": "r²SCAN", "starting_structure": "an ordered model of a disordered alloy, made by putting other elements into a structure from the Materials Project or the Crystallography Open Database and relaxing it with the learned potential PET-OMat"}, "values": {"replaces": "Ge", "heat_of_solution_from_its_element_eV": -0.33, "chemical_potential_of_the_replaced_atom_for_that_heat_from_its_element_eV": 0.0, "heat_of_solution_at_saturation_eV": -0.33, "change_of_volume_Å3_per_solute_atom": -0.3}, "ground_state": {"method": "r²SCAN", "program": "dft", "energy_above_hull_meV_per_atom": 21, "magnetic_order": "none"}, "notes_on_the_results": {"notes": ["Its heat of solution on Ge is −0.33 eV, counted from α-Ga (space group Cmce), so dissolving it gives off heat. That is for the growth of the host that favours the solute most, with a chemical potential, counted from the element at 0 K, of 0.00 eV for Ge, in equilibrium with solid TiSi₂ from the Materials Project and solid TiSi from the Materials Project. It would be −0.14 eV on Si2, −0.14 eV on Si5, −0.10 eV on Si7, −0.09 eV on Si3, −0.08 eV on Si6, −0.07 eV on Si1, −0.06 eV on Si4, 3.17 eV on Ti1, 3.19 eV on Ti3, 3.20 eV on Ti4 and 3.21 eV on Ti2, in the growth that favours each. None of the compounds of Ga that were calculated would form first in that growth, so the heat at saturation is the same. With little or no cost even then, it may dissolve far beyond the dilute limit, or form a compound that isn't listed. The host lies 21 meV per atom above its competing phases, which set the chemical potentials. Its own atoms' are on average that much higher, and one element's may be several times that, which would shift the heats.", "Relaxing moves the nearest atoms: 2 Si by 0.07 Å inwards on average; 6 Ti by 0.02 Å outwards on average. By the cell's stress and the host's bulk modulus, each atom of Ga would shrink the crystal by 0.3 Å³, or 2% of a mean atom's volume. No moment was put on the solute."]}, "run_times": {"this_property": ["Choice of a supercell: 2 s on 16 vCPUs (AMD EPYC).", "r²SCAN single point, 27 runs: from 39 s (24 atoms, 400 k-points) to 7.2 min (96 atoms, 100 k-points) on 16 vCPUs (AMD EPYC), summing to 99 min.", "r²SCAN relaxation in a fixed cell, 24 runs (96 atoms, 12 k-points): from 54 s (4 steps) to 2.2 min (7 steps) on 16 vCPUs (AMD EPYC), summing to 32 min.", "Together these used 35 vCPU-hours.", "Its runs, timed or not, include those on the perfect crystal, but not any shared ones behind its elements' energies and its competing phases."]}}